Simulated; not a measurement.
{"formula": "CsAgUSe3", "space_group": "Cmcm", "property": "refractive index and optical absorption", "method": {"name": "r²SCAN+rVV10 by independent particles, moved to HSE06's gap, without excitons, local fields, phonons or spin–orbit coupling", "program": "dft", "known_error": "We have no test on magnets, and in our tests on 54 other crystals with direct gaps over 1.2 eV, it missed the refractive index measured below the gap by 3% on average."}, "notes": ["Spin–orbit coupling, which is left out, splits a partly filled f shell, and may change the gap and this spectrum markedly.", "The onsets share the error of HSE06's gap. We have no test on such magnets, and in our tests on four magnetic dioxides of actinides HSE06 missed the measured gap by 0.3 eV on average.", "Coordinates of k are in the reciprocal axes of the conventional cell.", "The remaining notes are on the crystal's structure and ground state.", "A partly filled 5f shell has several states in r²SCAN, and a calculation can end in one that is up to 0.1 eV per atom above the lowest, with another gap and another ranking of the magnetic orders.", "The ground state's moments on uranium are the spins alone, without the orbital moments that spin–orbit coupling brings. The real moments on uranium, and their order, may be quite different, or they may vanish.", "r²SCAN puts the filled 5f levels of uranium too high and the empty ones too low, so the real gap may be much wider than r²SCAN's.", "The ground state's two gaps alone don't show whether spin–orbit coupling has inverted the bands.", "With spin–orbit coupling a gap in r²SCAN+rVV10 is usually too narrow, unless the bands are inverted, so it needn't be nearer the real one than the gap without.", "r²SCAN+rVV10 can choose the wrong magnetic order, or give one to a crystal that really has none."], "caution": "Some of these results are doubtful; see the notes after them.", "values": {"refractive_index_at_long_wavelengths": 2.38, "electronic_permittivity": 5.65, "refractive_index_at_589_nm": 2.61, "refractive_index_at_589_nm_by_polarisation": {"along a": 2.78, "along b": 2.33, "along c": 2.72}, "birefringence_at_long_wavelengths": 0.251, "birefringence_at_589_nm": 0.453, "abbe_number": null, "onset_of_direct_absorption_at_1_per_μm_eV": 2.21, "onset_above_band_gap_eV": 0.34, "onset_of_direct_absorption_at_10_per_μm_eV": 2.57, "direct_absorption_at_589_nm_per_μm": 0.028, "efficiency_of_an_ideal_solar_cell_0.5_μm_thick_by_direct_absorption_percent": 14.7}, "structure": {"cell": {"a": 4.271, "b": 15.541, "c": 10.872}, "sites": [["Cs", "4c", 0, 0.2546, 0.25], ["Ag", "4c", 0, 0.5423, 0.25], ["U", "4a", 0, 0, 0], ["Se", "4c", 0, 0.9407, 0.25], ["Se", "8f", 0, 0.3795, 0.5392]], "relaxed_in": "r²SCAN+rVV10", "starting_structure": "a measured one from the Crystallography Open Database"}, "ground_state": {"method": "r²SCAN+rVV10", "program": "dft", "energy_above_hull_meV_per_atom": 0, "magnetic_order": "ferromagnetic", "kind_of_order_is_decided_in_this_method": false}, "notes_on_the_results": {"notes": ["Every transition is moved up by 1.53 eV, which makes the least direct gap 2.04 eV, as in HSE06. The band gap in HSE06 is 1.87 eV, and without phonons nothing is absorbed between the two.", "The transition across r²SCAN+rVV10's least direct gap, at the zone-boundary point k = (0, 1, 0), is forbidden or nearly so: its Kane energy 2|p|²/m is under 0.01 eV. The first transition at that point whose mean Kane energy is 1 eV or more lies 1.55 eV higher.", "Some polarisation reaches 1 per μm at 2.20 eV, and at 2.52 eV all of them do, a spread of 0.32 eV. By axis, it is first reached at 2.20 eV along a, 2.52 eV along b and 2.21 eV along c.", "Up to 9 eV, the mean ε₂, smoothed, has peaks of 1.5 at 2.6 eV, 2.9 at 3.4 eV, 6.9 at 5.9 eV and 5.6 at 7.9 eV.", "Light of 589 nm lies above the direct gap, so the index there is the real part of a complex one, which we haven't tested and which can change fast with the wavelength. The mean index rises by 0.1616 from 656 to 486 nm, for an Abbe number of 10.0, which doesn't count, since the crystal absorbs at or near those wavelengths.", "Sunlight (AM1.5G) offers 17.8 mA/cm² above the band gap of 1.87 eV, of which a film 500 nm thick on a mirror, with no reflection at its front, absorbs 10.3 by direct transitions. With only the radiative loss of a perfect absorber with that gap, a film's efficiency would be 14.7%. That is as uncertain as the absorption near the edge.", "The shift exceeds the gap that it corrects, so the strength of the absorption near the edge is uncertain. Where that absorption is strong, the index is uncertain too, even at long wavelengths. In a magnet one shift for all transitions is crude, and those within an ion's own shell, which colour many such crystals, are missing. With uranium, spin–orbit coupling could lower the edge by anything from almost nothing to about 1.2 eV, depending on which states form it. If p, d or f levels of uranium form a band edge, spin–orbit coupling mixes them, which can brighten a weak or forbidden transition, though not one that parity forbids, and can shrink the spread between polarisations. r²SCAN+rVV10 misplaces the f levels of uranium, so the transitions from or to them are unreliable.", "The remaining notes are on the crystal's structure and ground state.", "The magnetic order is undecided, since the states that were compared may fill their orbitals differently."]}, "run_times": {"this_property": ["HSE06 single point with band energies (12 atoms, 24 k-points, bands at 3 k-points, spin-polarised): 8.9 min on 16 vCPUs (AMD EPYC).", "PBEsol+U single point, 2 runs (12 atoms, 10 k-points, spin-polarised): 14 to 38 s each on 4 vCPUs (AMD EPYC).", "PBEsol+U search for the lowest filling of the orbitals (12 atoms, 10 k-points, spin-polarised, light settings): 5.6 min on 4 vCPUs (AMD EPYC).", "HSE06 single point with band energies, with its SCF unconverged, 2 runs (12 atoms, 24 k-points, bands at 3 k-points, spin-polarised): 3.2 to 4.4 min each on 16 vCPUs (AMD EPYC).", "r²SCAN+rVV10 single point with independent-particle optics, 2 runs (12 atoms, 120 k-points, spin-polarised): 8.0 min (1 k-point for the optics, 44 empty bands) and 12 min (88 empty bands) on 16 vCPUs (AMD EPYC).", "Together these used 10 vCPU-hours."]}}